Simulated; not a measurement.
{"formula": "NaCe3S6", "space_group": "Cmc2_1", "property": "refractive index and optical absorption", "method": {"name": "r²SCAN by independent particles, moved to HSE06's gap, without excitons, local fields, phonons or spin–orbit coupling", "program": "dft", "known_error": "We have no test on magnets, and in our tests on 54 other crystals with direct gaps over 1.2 eV, it missed the refractive index measured below the gap by 3% on average."}, "notes": ["Spin–orbit coupling, which is left out, splits a partly filled f shell, and may change the gap and this spectrum markedly.", "The onsets share the error of HSE06's gap. We have no test on such magnets, and in our tests on 44 magnetic insulators of 3d metals HSE06 missed the measured gap by 0.7 eV on average.", "Coordinates of k are in the reciprocal axes of the conventional cell.", "The remaining notes are on the crystal's structure and ground state.", "r²SCAN leaves the 4f electron of trivalent Ce at the Fermi level, which can make an insulator a metal. A partly filled 4f shell has several states in r²SCAN, and a calculation can end in one that is up to 0.1 eV per atom above the lowest.", "Beside the open 4f shell of trivalent Ce, Eu or Yb, the gap in r²SCAN usually opens at the 4f levels, and was 4 to 8 times too narrow in our tests on five oxides.", "r²SCAN can choose the wrong magnetic order, or give one to a crystal that really has none."], "caution": "Some of these results are doubtful; see the notes after them.", "values": {"refractive_index_at_long_wavelengths": 3.34, "electronic_permittivity": 11.2, "refractive_index_at_589_nm": 3.18, "refractive_index_at_589_nm_by_polarisation": {"along a": 3.18, "along b": 3.35, "along c": 3.0}, "birefringence_at_long_wavelengths": 1.323, "birefringence_at_589_nm": 0.36, "abbe_number": null, "onset_of_direct_absorption_at_1_per_μm_eV": 0.57, "onset_above_band_gap_eV": 0.01, "onset_of_direct_absorption_at_10_per_μm_eV": 0.57, "direct_absorption_at_589_nm_per_μm": 32, "efficiency_of_an_ideal_solar_cell_0.5_μm_thick_by_direct_absorption_percent": 12.7}, "structure": {"cell": {"a": 10.687, "b": 13.266, "c": 6.928}, "sites": [["Na", "4a", 0, 0.1708, 0], ["Ce", "4a", 0, 0.3948, 0.394], ["Ce", "8b", 0.1831, 0.1065, 0.4916], ["S", "4a", 0, 0.0077, 0.2548], ["S", "4a", 0, 0.2339, 0.6295], ["S", "8b", 0.161, 0.4704, 0.6873], ["S", "8b", 0.1746, 0.2712, 0.229]], "relaxed_in": "r²SCAN", "starting_structure": "a calculated one from the Alexandria database"}, "ground_state": {"method": "r²SCAN", "program": "dft", "energy_above_hull_meV_per_atom": 45, "magnetic_order": "antiferromagnetic", "kind_of_order_is_decided_in_this_method": false}, "notes_on_the_results": {"notes": ["Every transition is moved up by 0.41 eV, which makes the least direct gap 0.57 eV, as in HSE06. That is also its band gap, to within 0.02 eV.", "The transition across r²SCAN's least direct gap, at the zone-boundary point k = (0.5, 0.5, 0), is forbidden or nearly so: its Kane energy 2|p|²/m is under 0.01 eV. No transition at that point up to 3.0 eV higher has a mean Kane energy of 1 eV. But absorption is strong just above that gap, so the transition across the least direct gap doesn't describe the edge.", "Some polarisation reaches 1 per μm at 0.57 eV, and at 1.51 eV all of them do, a spread of 0.94 eV. By axis, it is first reached at 0.57 eV along a, 0.85 eV along b and 1.51 eV along c. In between, the strongest absorption falls back to 0.69 per μm, at 1.10 eV.", "Up to 8 eV, the mean ε₂, smoothed by 0.1 eV, has peaks of 8.7 at 2.1 eV and 8.5 at 7.1 eV.", "Light of 589 nm lies above the direct gap, so the index there is the real part of a complex one, which we haven't tested and which can change fast with the wavelength. The mean index doesn't rise from 656 nm to 486, where it is 3.80 and 2.75, so it has no Abbe number.", "Sunlight (AM1.5G) offers 64.5 mA/cm² above the band gap of 0.56 eV, of which a film 500 nm thick on a mirror, with no reflection at its front, absorbs 48.4. With only the radiative loss of a perfect absorber with that gap, a film's efficiency would be 12.7%. That is as uncertain as the absorption near the edge.", "The shift exceeds the gap that it corrects, so the strength of the absorption near the edge is uncertain. Where that absorption is strong, the index is uncertain too, even at long wavelengths. In a magnet one shift for all transitions is crude, and those within an ion's own shell, which colour many such crystals, are missing. r²SCAN misplaces the f levels of Ce, so the transitions from or to them are unreliable.", "The remaining notes are on the crystal's structure and ground state.", "The magnetic order is undecided, since the lowest states are too close to rank with confidence."]}, "run_times": {"this_property": ["HSE06 single point with band energies, with its SCF unconverged, 2 runs (20 atoms, 3×3×3 k-mesh, spin-polarised): 2.9 min (bands at 7 k-points) and 2.9 min (bands at 6 k-points) on 16 vCPUs (Intel Xeon).", "HSE06 single point with band energies, 2 runs (20 atoms, 3×3×3 k-mesh, spin-polarised): 38 min (bands at 7 k-points) and 40 min (bands at 6 k-points) on 16 vCPUs (Intel Xeon).", "HSE06 single point with band energies (20 atoms, 3×3×3 k-mesh, bands at 7 k-points, spin-polarised): 29 min on 32 vCPUs (Intel Xeon).", "PBEsol+U single point, with its SCF unconverged (20 atoms, 8 k-points, spin-polarised): 21 min on 4 vCPUs (Intel Xeon).", "PBEsol+U single point, 2 runs (20 atoms, 8 k-points, spin-polarised): 60 s to 6.6 min each on 4 vCPUs (Intel Xeon).", "PBEsol+U search for the lowest filling of the orbitals (20 atoms, 8 k-points, spin-polarised, light settings): 21 min on 16 vCPUs (Intel Xeon).", "r²SCAN single point with independent-particle optics, 2 runs (20 atoms, 90 k-points, spin-polarised): 6.8 min (1 k-point for the optics, 98 empty bands) and 79 min (162 empty bands, k·p interpolation between the k-points) on 16 vCPUs (Intel Xeon).", "Together these used 69 vCPU-hours."]}}